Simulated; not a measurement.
{"material": "amorphous SiO₂/largely crystalline HfO₂ with an oxide layer of 75% Ta and 25% Sc", "family": "dipole layers between amorphous silica and largely crystalline hafnia", "design": {"dopant": "Sc", "codopant": "Ta", "share": 75}, "added_cations_1e14_per_cm2": {"Sc": 1.81, "Ta": 5.44}, "method": "Learned potentials made this structure. NEP89 quenched the two films, and PET-MAD relaxed them, and then, with every mass set to 25 u, melted the middle of the stack at 5000 K, held it at 3200 K for 4.5 ps, cooled it to 1400 K in 9 ps and then to 100 K, and relaxed it. r²SCAN at 500 eV (PAW, Γ point, dipole correction) then relaxed it for up to 12 steps, towards 0.12 eV/Å. Atoms tagged 0 stayed where the potentials put them, and those tagged 2 moved as one body. The undoped stacks' and crystalline oxides' values were calculated beforehand in the DFT code, with the same PAW files. A threshold shift is the vacuum step of a blank, which is the same stack with a layer of HfO₂, less this stack's.", "check_against_measurements": "This method missed its check: for six elements, differences between mean shifts were 0.32 V off, where 0.25 was allowed and predicting no change gives 0.44. That supports a large change's direction, and not its size. The other quantities are unchecked. Measured with Sc alone, in other stacks: −0.05 V for a whole film of its oxide, with fixed charge taken out (Adachi et al., ECS Transactions 11(4), 157, 2007).", "limits": "There is no silicon channel, gate metal or fixed charge, and the layer was put at the interface by hand. The potentials have no explicit long-range electrostatics. PET-MAD's energies favour large dipoles more than r²SCAN's do, so it probably exaggerates differences between layers. The slab's free faces can set its gap. The melt's height is fixed by an assumed volume for each oxide, which the added thickness mostly repeats.", "note": "This is one small glass. Its step scatters from glass to glass by 0.6 to 1.2 V, depending on the layer, so only the mean of many is a prediction. A state's shares are as the DFT code divides it among the atoms, and another division would give other shares.", "zero_of_the_shifts": "The blank only adds HfO₂ to HfO₂, which should shift nothing, yet its vacuum step lies 0.26 ± 0.05 V from that of the stack with no layer, for an unknown cause. So the zero of these shifts is unsure by about that much, and those from the blank were mostly more negative than the measured ones. This layer's mean shift is negative from the blank and positive from the stack with no layer, so the calculation doesn't show which way it moves a threshold.", "threshold_shift_of_all_cells_V": {"mean": -0.075, "standard_error": 0.071, "cells": 124, "mean_from_the_stack_with_no_layer": 0.193}, "r2SCAN": {"vacuum_step_hafnia_less_silica_eV": -2.806, "slab_gap_eV": 3.052, "highest_filled_state_shares": {"Si": 0.03, "O": 0.95, "Hf": 0.0, "Ta": 0.0, "Sc": 0.01}, "lowest_empty_state_shares": {"Si": 0.0, "O": 0.38, "Hf": 0.16, "Ta": 0.46, "Sc": 0.0}, "threshold_shift_V": 1.539, "largest_force_left_eV_per_angstrom": 0.061, "dopants": {"Sc": {"effective_coordination_number": 4.26, "oxygen_bond_angstrom": 2.012, "share_of_its_oxygens_on_Si": 0.33, "share_of_its_oxygens_on_Hf": 0.44}, "Ta": {"effective_coordination_number": 4.85, "oxygen_bond_angstrom": 1.932, "share_of_its_oxygens_on_Si": 0.27, "share_of_its_oxygens_on_Hf": 0.62}}, "Si_O_Si_bridges": 42, "oxygens_on_one_Si": 12, "O_O_bonds": 0}, "structure_from_the_learned_potentials": {"cell_angstrom": [10.5, 10.5, 30.0], "elements": "Si O Si O O O O O O Si O O Si O O O Si O O O Si O O O Si O O O O O Si O Si Si Si Si Si Si O O O O O Si Si O O O Si O O Si O Si Si O O Si O Si O O O O Si O O O O O Si O O O O Hf O O O O Hf O O Hf O Hf Hf O O O O O Hf O Hf O Hf O Hf Hf Hf O Hf O Hf O Hf O Hf O O Hf O O Hf O Hf O O O O O O Hf Hf Hf Hf O O O O Hf O O O O O O O O O Hf O O O O Ta O O Ta O O O O O O Ta O O O Sc O Ta O O O O Ta Ta Sc", "tags": "11010110011110111000000011111010111100011100100100101001100110111001000112222112122212121111211211121212221122211211221112111221122222221111221211111111111111111111111111", "positions_angstrom": [[8.302, 3.861, 13.551], [9.268, 0.336, 12.719], [9.562, 9.841, 6.721], [10.453, 8.389, 12.458], [8.583, 8.67, 6.113], [6.006, 0.961, 12.425], [2.028, 4.373, 15.177], [3.155, 3.699, 8.276], [9.185, 4.072, 6.016], [3.14, 7.073, 10.968], [2.782, 0.564, 10.13], [0.958, 9.212, 10.045], [7.772, 7.664, 9.937], [2.905, 9.26, 8.008], [3.483, 8.484, 10.27], [7.11, 2.846, 13.926], [2.5, 9.562, 9.581], [1.441, 1.63, 7.711], [7.373, 2.01, 6.195], [2.531, 6.176, 7.726], [7.741, 3.559, 6.647], [5.068, 5.57, 8.005], [2.299, 7.861, 5.785], [6.284, 1.317, 8.467], [2.263, 1.868, 10.97], [1.336, 2.793, 9.995], [9.428, 7.476, 10.147], [10.471, 6.624, 16.832], [5.317, 4.864, 12.097], [8.574, 0.166, 7.738], [6.671, 4.874, 11.173], [7.752, 3.458, 8.302], [4.175, 7.73, 13.869], [7.1, 2.454, 9.393], [5.785, 1.942, 13.64], [4.037, 3.898, 12.364], [7.122, 0.737, 7.21], [2.515, 6.272, 6.108], [0.587, 4.054, 7.731], [5.606, 7.948, 14.572], [4.456, 2.94, 13.64], [3.586, 5.759, 10.104], [2.121, 0.061, 5.807], [1.067, 1.28, 6.142], [0.092, 7.792, 13.957], [4.037, 5.784, 5.631], [10.129, 0.573, 5.808], [1.514, 6.916, 11.06], [3.575, 5.255, 8.56], [0.416, 9.106, 7.232], [0.884, 6.378, 13.865], [7.108, 8.424, 6.812], [9.719, 3.055, 13.399], [5.492, 5.781, 6.445], [1.964, 9.177, 6.682], [7.326, 8.887, 10.854], [6.304, 3.572, 10.271], [1.657, 3.068, 8.448], [7.347, 8.009, 8.371], [2.244, 5.558, 14.132], [7.03, 6.239, 10.367], [6.373, 9.893, 6.652], [3.997, 7.263, 12.338], [2.781, 4.836, 12.774], [0.283, 7.986, 10.897], [0.985, 2.749, 5.433], [1.237, 5.369, 5.56], [8.063, 1.633, 10.35], [6.233, 7.219, 6.179], [6.572, 4.59, 6.119], [0.334, 4.105, 6.13], [7.94, 4.64, 12.186], [1.666, 9.746, 17.452], [2.339, 8.13, 22.746], [0.576, 3.197, 24.561], [4.088, 7.016, 23.033], [5.834, 5.61, 22.547], [0.297, 1.593, 20.873], [1.203, 4.255, 20.446], [7.592, 0.39, 24.498], [6.078, 9.073, 20.558], [4.084, 3.201, 24.56], [0.583, 0.388, 24.504], [4.082, 1.765, 23.035], [5.174, 0.647, 18.503], [0.588, 7.014, 23.04], [9.93, 5.434, 20.424], [7.58, 3.199, 24.557], [2.529, 1.377, 19.275], [3.346, 6.602, 14.717], [2.052, 7.429, 18.91], [5.536, 5.639, 19.488], [9.331, 4.349, 24.134], [7.264, 7.468, 20.888], [6.078, 4.047, 20.814], [2.327, 0.353, 22.549], [9.524, 0.123, 20.193], [3.947, 9.049, 16.765], [8.082, 3.241, 18.763], [2.33, 4.348, 24.134], [2.266, 8.381, 20.598], [5.832, 2.881, 22.739], [0.31, 8.149, 18.18], [4.081, 5.64, 24.501], [0.578, 1.763, 23.032], [4.095, 8.448, 24.561], [7.328, 6.674, 18.935], [0.589, 9.346, 20.118], [5.833, 4.35, 24.128], [7.588, 8.449, 24.559], [5.839, 8.133, 22.738], [5.811, 8.328, 16.528], [0.825, 6.82, 21.041], [9.331, 5.609, 22.554], [2.938, 5.25, 20.423], [7.476, 2.163, 17.058], [9.341, 9.601, 24.13], [9.342, 8.131, 22.746], [4.635, 3.216, 16.584], [9.446, 1.599, 18.697], [6.073, 8.32, 18.736], [0.593, 8.446, 24.567], [7.89, 4.991, 20.213], [0.837, 2.64, 19.199], [2.646, 2.673, 15.894], [7.584, 1.765, 23.028], [5.841, 9.598, 24.13], [4.098, 3.805, 21.004], [5.962, 3.355, 18.803], [5.836, 0.356, 22.547], [7.579, 5.642, 24.506], [7.588, 7.016, 23.034], [4.085, 0.39, 24.503], [2.329, 2.877, 22.749], [9.337, 0.356, 22.543], [2.325, 5.605, 22.551], [8.547, 4.834, 14.824], [7.593, 10.218, 20.433], [9.404, 9.599, 18.231], [3.878, 9.536, 20.067], [0.582, 5.638, 24.511], [2.34, 9.599, 24.135], [5.323, 6.304, 16.918], [9.33, 2.883, 22.741], [9.156, 7.482, 14.643], [9.897, 4.096, 18.884], [2.441, 9.854, 15.563], [5.5, 1.113, 15.0], [3.539, 0.913, 16.633], [5.752, 1.406, 16.84], [9.411, 6.956, 19.228], [9.776, 0.904, 15.341], [7.472, 2.544, 20.73], [1.831, 1.05, 14.82], [6.797, 10.202, 16.648], [3.407, 9.18, 14.102], [10.446, 1.344, 13.612], [3.833, 7.02, 21.0], [7.724, 7.51, 16.925], [3.165, 4.804, 18.43], [7.606, 0.183, 11.554], [1.368, 2.666, 17.283], [8.831, 6.213, 16.094], [7.862, 5.073, 17.553], [1.403, 1.492, 12.284], [0.91, 8.833, 14.97], [3.558, 2.823, 11.258], [4.899, 4.762, 17.818], [3.35, 0.007, 18.435], [8.751, 0.455, 16.915]]}, "structure_after_r2SCAN": {"cell_angstrom": [10.5, 10.5, 30.0], "elements": "Si O Si O O O O O O Si O O Si O O O Si O O O Si O O O Si O O O O O Si O Si Si Si Si Si Si O O O O O Si Si O O O Si O O Si O Si Si O O Si O Si O O O O Si O O O O O Si O O O O Hf O O O O Hf O O Hf O Hf Hf O O O O O Hf O Hf O Hf O Hf Hf Hf O Hf O Hf O Hf O Hf O O Hf O O Hf O Hf O O O O O O Hf Hf Hf Hf O O O O Hf O O O O O O O O O Hf O O O O Ta O O Ta O O O O O O Ta O O O Sc O Ta O O O O Ta Ta Sc", "tags": "11010110011110111000000011111010111100011100100100101001100110111001000112222112122212121111211211121212221122211211221112111221122222221111221211111111111111111111111111", "positions_angstrom": [[8.182, 3.67, 13.501], [9.184, 0.162, 12.626], [9.562, 9.841, 6.721], [10.368, 8.214, 12.422], [8.583, 8.67, 6.113], [5.874, 0.851, 12.355], [1.918, 4.137, 15.131], [3.155, 3.699, 8.276], [9.185, 4.072, 6.016], [3.068, 6.987, 10.952], [2.7, 0.483, 10.132], [0.901, 9.107, 10.03], [7.721, 7.588, 9.922], [2.905, 9.26, 8.008], [3.414, 8.41, 10.287], [6.99, 2.668, 13.91], [2.445, 9.487, 9.575], [1.441, 1.63, 7.711], [7.373, 2.01, 6.195], [2.531, 6.176, 7.726], [7.741, 3.559, 6.647], [5.068, 5.57, 8.005], [2.299, 7.861, 5.785], [6.284, 1.317, 8.467], [2.192, 1.793, 10.95], [1.312, 2.772, 9.991], [9.368, 7.362, 10.101], [10.387, 6.363, 16.776], [5.24, 4.746, 12.125], [8.574, 0.166, 7.738], [6.574, 4.809, 11.163], [7.752, 3.458, 8.302], [4.063, 7.519, 13.878], [7.069, 2.464, 9.381], [5.66, 1.78, 13.607], [3.965, 3.77, 12.366], [7.122, 0.737, 7.21], [2.515, 6.272, 6.108], [0.587, 4.054, 7.731], [5.504, 7.672, 14.574], [4.351, 2.802, 13.655], [3.578, 5.694, 10.113], [2.121, 0.061, 5.807], [1.067, 1.28, 6.142], [-0.023, 7.585, 13.905], [4.037, 5.784, 5.631], [10.129, 0.573, 5.808], [1.449, 6.795, 11.007], [3.575, 5.255, 8.56], [0.416, 9.106, 7.232], [0.746, 6.157, 13.83], [7.108, 8.424, 6.812], [9.589, 2.851, 13.363], [5.492, 5.781, 6.445], [1.964, 9.177, 6.682], [7.298, 8.808, 10.853], [6.195, 3.557, 10.207], [1.657, 3.068, 8.448], [7.347, 8.009, 8.371], [2.114, 5.352, 14.109], [6.95, 6.19, 10.395], [6.373, 9.893, 6.652], [3.892, 7.116, 12.342], [2.682, 4.68, 12.747], [0.218, 7.864, 10.848], [0.985, 2.749, 5.433], [1.237, 5.369, 5.56], [8.004, 1.662, 10.386], [6.233, 7.219, 6.179], [6.572, 4.59, 6.119], [0.334, 4.105, 6.13], [7.838, 4.491, 12.163], [1.562, 9.445, 17.404], [2.235, 7.743, 22.71], [0.472, 2.809, 24.525], [3.984, 6.629, 22.997], [5.73, 5.223, 22.511], [0.184, 1.237, 20.827], [1.09, 3.891, 20.396], [7.488, 0.002, 24.462], [5.978, 8.72, 20.549], [3.98, 2.813, 24.523], [0.479, 0.0, 24.468], [3.978, 1.378, 22.998], [5.07, 0.378, 18.464], [0.484, 6.626, 23.003], [9.828, 5.096, 20.361], [7.476, 2.812, 24.521], [2.375, 1.001, 19.214], [3.196, 6.41, 14.712], [1.962, 7.14, 18.882], [5.471, 5.331, 19.451], [9.227, 3.962, 24.098], [7.176, 7.125, 20.867], [5.977, 3.7, 20.761], [2.223, -0.034, 22.513], [9.409, -0.208, 20.117], [3.863, 8.804, 16.784], [7.984, 2.947, 18.687], [2.226, 3.961, 24.098], [2.16, 8.062, 20.579], [5.728, 2.494, 22.703], [0.229, 7.859, 18.14], [3.977, 5.253, 24.464], [0.474, 1.376, 22.996], [3.991, 8.061, 24.525], [7.246, 6.368, 18.9], [0.451, 8.983, 20.116], [5.729, 3.963, 24.092], [7.484, 8.062, 24.523], [5.735, 7.746, 22.702], [5.711, 8.053, 16.515], [0.762, 6.44, 21.0], [9.227, 5.222, 22.517], [2.796, 4.924, 20.376], [7.374, 1.881, 16.989], [9.237, 9.214, 24.094], [9.238, 7.744, 22.71], [4.552, 2.95, 16.556], [9.344, 1.293, 18.624], [5.984, 8.016, 18.72], [0.489, 8.059, 24.53], [7.8, 4.654, 20.168], [0.721, 2.295, 19.135], [2.57, 2.439, 15.838], [7.48, 1.378, 22.992], [5.737, 9.211, 24.093], [3.992, 3.501, 20.954], [5.872, 3.056, 18.757], [5.732, -0.031, 22.511], [7.475, 5.254, 24.47], [7.484, 6.629, 22.997], [3.981, 0.002, 24.466], [2.225, 2.49, 22.713], [9.233, -0.031, 22.507], [2.221, 5.218, 22.515], [8.433, 4.629, 14.781], [7.493, 9.869, 20.418], [9.316, 9.309, 18.174], [3.788, 9.207, 20.052], [0.478, 5.251, 24.475], [2.236, 9.212, 24.098], [5.23, 6.041, 16.89], [9.226, 2.496, 22.705], [9.043, 7.292, 14.614], [9.796, 3.785, 18.82], [2.312, 9.642, 15.536], [5.371, 0.892, 14.936], [3.42, 0.654, 16.601], [5.646, 1.124, 16.78], [9.336, 6.636, 19.192], [9.67, 0.665, 15.277], [7.372, 2.21, 20.68], [1.73, 0.832, 14.772], [6.681, 9.934, 16.592], [3.338, 8.984, 14.122], [10.346, 1.154, 13.544], [3.719, 6.673, 20.972], [7.63, 7.262, 16.911], [3.084, 4.515, 18.394], [7.498, 0.13, 11.472], [1.306, 2.414, 17.241], [8.736, 5.996, 16.038], [7.756, 4.804, 17.511], [1.308, 1.4, 12.251], [0.799, 8.623, 14.907], [3.517, 2.691, 11.262], [4.816, 4.49, 17.784], [3.292, -0.334, 18.394], [8.657, 0.178, 16.837]]}, "run_times": ["melt and quench of 2 cells with the learned potential PET-MAD, 64 runs (170 atoms): 2,195 to 5,505 s each on 4 vCPUs (AMD EPYC, Intel Xeon).", "r²SCAN relaxation, 126 runs (170 atoms): 146 to 971 s each on 16 vCPUs (AMD EPYC, Intel Xeon).", "HSE06 single point, 4 runs (170 atoms): 446 to 531 s each on 16 vCPUs (AMD EPYC)."]}